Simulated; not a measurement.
{"formula": "LaCoP2", "space_group": "P4/nmm", "property": "relaxed structure and formation energy", "method": {"name": "r²SCAN", "program": "dft", "known_error": "On magnetic metals in our tests, it missed measured formation enthalpies by 0.08 eV per atom and volumes by 2% on average. Its competing phases and elements may have used any of our builds. Put on one zero, their energies agreed within 0.13 meV per atom in nine of ten, but about one magnetic run in fifty ended in another state."}, "notes": ["The hull is built from a list of measured and predicted phases of these elements, in the same method. Most of those were relaxed by a learned potential and then loosely by DFT, which in a few left the potential's cell as it was.", "In our tests the cohesive energies of 22 transition metals missed by 0.4 eV per atom on average, and a compound carries its elements' errors in proportion.", "The states at the Fermi level are averaged over about 0.1 eV.", "A label such as P1 counts that element's sites, in the structure's order.", "The formation energy is relative to double hcp La, ferromagnetic fcc Co (lower in r²SCAN than its usual form) and black P (measured enthalpies usually start from red P or else from white P, which lies higher).", "Our list of phases has no other structure of this formula, so none was compared.", "r²SCAN puts the magnetic metals Cr, Fe and Co too low in energy beside many of their compounds, so one that has been made can seem unstable, most of all where that element is among its competing phases. In our tests, the formation energies of CoSb, Co₂P, Zr₂Co, HfCo₂, FeGe, FeSi and Cr₃Si lay about 0.1 to 0.2 eV per atom above measured ones, but those of Pt's alloys with Cr or Fe (CrPt₃, FePt, FePt₃ and Fe₃Pt) lay about as far below.", "r²SCAN can give a metal moments that are too large, or that the real one lacks, and can choose the wrong order."], "caution": "Some of these results are doubtful; see the notes after them.", "structure": {"origin_choice": 2, "cell": {"a": 3.759, "c": 10.263}, "sites": [["La", "2c", 0.25, 0.25, 0.2664], ["Co", "2a", 0.75, 0.25, 0], ["P", "2b", 0.75, 0.25, 0.5], ["P", "2c", 0.25, 0.25, 0.8863]], "relaxed_in": "r²SCAN", "before_relaxation": {"source": "a guess, made by putting other elements into a known structure and scaling its cell", "space_group": "P4/nmm", "origin_choice": 2, "cell": {"a": 4.019, "c": 9.168}, "sites": [["La", "2c", 0.25, 0.25, 0.244], ["Co", "2a", 0.75, 0.25, 0], ["P", "2b", 0.75, 0.25, 0.5], ["P", "2c", 0.25, 0.25, 0.8726]]}}, "values": {"formation_energy_eV_per_atom": -1.032, "energy_above_hull_meV_per_atom": 132, "cohesive_energy_eV_per_atom": 4.89, "band_gap_eV": 0.0, "states_at_fermi_level_per_eV_per_atom": 0.39, "unenhanced_sommerfeld_coefficient_mJ_per_K2_per_mol_of_atoms": 0.93, "density_g_per_cm3": 5.95, "volume_Å3_per_atom": 18.13, "magnetic_order": "antiferromagnetic", "kind_of_order_is_decided_in_this_method": false, "net_moment_μB_per_formula_unit": 0.0, "dimensions_of_bonding": 3, "is_polar": false, "nearest_neighbours_Å": {"Co–P": 2.21, "P–P": 2.66, "La–P": 3.05}, "neighbours": {"La": "8 P (4 at 3.05 and 4 at 3.09 Å), 4 Co at 3.32 Å and 4 La at 3.76 Å [1 more P at 3.90 Å]", "Co": "4 P at 2.21 Å, 4 Co at 2.66 Å and 4 La at 3.32 Å [CoP₄ tetrahedron, angles 106 to 116°]", "P1": "4 P at 2.66 Å and 4 La at 3.05 Å", "P2": "4 Co at 2.21 Å and 4 La at 3.09 Å"}, "lowest_mixture_of_other_formulas": [{"formula": "CoP", "space_group": "Pnma", "share_of_atoms": 0.5, "formation_energy_eV_per_atom": -0.505, "structure_is_from": "the Materials Project"}, {"formula": "LaP", "space_group": "Fm-3m", "share_of_atoms": 0.5, "formation_energy_eV_per_atom": -1.823, "structure_is_from": "the Materials Project"}], "energy_above_that_mixture_meV_per_atom": 132}, "notes_on_the_results": {"notes": ["DFT reaches this structure both by itself and after a learned potential has taken the relaxation's first steps. No distortion of lower symmetry was looked for, except any that an order of spins or orbitals brings, so the crystal may be unstable against one.", "Through its 8 P, La shares faces with 4 La, edges with 4 La and 4 Co, and corners with 4 La and 8 Co. Through its 4 P, Co shares edges with 4 La and 4 Co, and corners with 8 La and 4 Co (Co–P–Co 116°).", "The magnetic order is undecided, since the lowest states are too close to rank with confidence."]}, "run_times": {"relaxation_and_ground_state": ["The learned potential PET-OMat, first guess at the structure, which DFT may not use (8 atoms): 11 s on 4 vCPUs (AMD EPYC).", "r²SCAN single point, 14 runs (8 atoms): from 8 s (324 k-points, light settings) to 29 s (588 k-points, spin-polarised) on 4 vCPUs (AMD EPYC), summing to 3.8 min.", "r²SCAN single point, 16 runs (spin-polarised): from 7 s (16 atoms, 196 k-points, light settings) to 45 s (32 atoms, 196 k-points) on 16 vCPUs (AMD EPYC), summing to 5.0 min.", "r²SCAN relaxation, 8 runs (spin-polarised): from 12 s (8 atoms, 256 k-points, 6 steps) to 59 s (32 atoms, 196 k-points, 5 steps) on 16 vCPUs (AMD EPYC), summing to 3.3 min.", "r²SCAN relaxation, 3 runs (8 atoms, 100 k-points, spin-polarised): from 11 s (2 steps) to 29 s (8 steps) on 4 vCPUs (AMD EPYC), summing to 65 s.", "r²SCAN single point, 2 runs (8 atoms, spin-polarised, light settings): 52 s (294 k-points) and 87 s (324 k-points) on 4 vCPUs (AMD EPYC).", "r²SCAN single point with band energies (32 atoms, 196 k-points, bands at 74 k-points, spin-polarised): 81 s on 16 vCPUs (AMD EPYC).", "Together these used 3.0 vCPU-hours."]}}